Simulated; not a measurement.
{"formula": "Ca5SeS4", "space_group": "C2/m", "property": "doping limits", "method": {"name": "r²SCAN supercells of the charged native defects, at one k-point, corrected for their size, and set against HSE06's band edges", "program": "VASP 6.6.1, with our DFT code for the band edges and the permittivity, and pydefect 0.10.1 for the correction", "known_error": "Where two crystals' limits differed by 0.75 eV or more, the one with the lower value had reached the higher measured carrier density in 26 of 26 p-type pairs, mostly against three oxides, and 36 of 47 n-type ones, and in wide gaps the limits can be too hopeful by 0.7 eV or more."}, "notes": ["The limits are from vacancies of Ca, Se and S; interstitial Ca, Se and S; the antisites S on Ca, Se on Ca, Ca on S and Ca on Se. Net charges are in brackets, with any spin. With its electrons paired, each is taken at its usual charges, or, if it has none, at growing charges of both signs, up to one that is too great for it, and beyond 4 only as far as its ions' full charges lead. Unpaired electrons are tried where one of those states has a level for them. A listed state needn't be the defect's stable one anywhere in the gap, and at a high charge may include carriers that the host traps beside it. The supercell has 50 atoms, and its images lie 10.0 Å apart. There, at one mean-value k-point, away from Γ, VASP relaxed 101 defect structures with PBEsol, and then, with r²SCAN, each defect's best at each charge that it held. A relaxation stops, often at its first step in the second functional, once it is predicted to gain under 4 meV more in the first or 8 meV in the second, and that gain is counted. One that runs out of steps may have up to 50 meV left. The size correction (after Kumagai and Oba) uses a static permittivity of 10.9 to 11.0 by axis.", "A limit is the Fermi level at which the first of these native defects costs nothing, and says nothing of whether a dopant dissolves or is shallow.", "The remaining notes are on the crystal's structure and ground state.", "The gap in r²SCAN is typically 20 to 30% too narrow, by our tests."], "values": {"host_band_gap_eV": 3.23, "p_type_limit_above_valence_band_eV": -0.33, "n_type_limit_below_conduction_band_eV": -1.25, "growth_for_these_limits": "the best for each doping"}, "structure": {"cell": {"a": 13.471, "b": 4.06, "c": 9.952, "beta": 119.5}, "sites": [["Ca", "2a", 0, 0, 0], ["Ca", "4i", 0.2022, 0, 0.805], ["Ca", "4i", 0.3968, 0, 0.6038], ["Se", "2c", 0, 0, 0.5], ["S", "4i", 0.2004, 0, 0.298], ["S", "4i", 0.4006, 0, 0.0993]], "relaxed_in": "r²SCAN", "starting_structure": "a calculated one from the Alexandria database"}, "ground_state": {"method": "r²SCAN", "program": "our DFT code", "energy_above_hull_meV_per_atom": 6, "magnetic_order": "none"}, "notes_on_the_results": {"notes": ["Aligned by the mean electrostatic potential, HSE06's valence-band top lies 0.36 eV below r²SCAN's, and its conduction-band bottom 0.21 eV above r²SCAN's, whose gap is 2.66 eV with the supercell's settings. The chemical potentials are bounded by the crystal's competing phases, calculated in our DFT code with r²SCAN at 0 K. Any lower form of its own formula is ignored. These energies put the crystal 6 meV per atom above its competing phases of other formulas, which is within the functional's error, so it is taken as level with them, which narrows the chemical potentials' range or fixes them.", "p-type limit: −0.33 eV, counted from the valence-band top into the gap, and so inside the band. Only with the Fermi level there would the Se vacancy (2+) and Se on Ca (2+) cost nothing. In a gap this wide, the error in that edge leaves it open whether p-type doping is hindered. This is with chemical potentials, counted from the elements at 0 K, of −4.46 eV for Ca, −0.19 eV for Se and −0.46 eV for S, in equilibrium with solid CaS from the Materials Project and solid CaSe from the Materials Project.", "In that growth, with the Fermi level at the valence-band top, the formation energies, in the order in which the donors would pin it, are 0.65 eV for the Se vacancy (2+), 0.65 eV for Se on Ca (2+), 0.75 eV for the S vacancy (2+), 1.91 eV for S on Ca (2+), 5.03 eV for Ca on Se (4+), 5.10 eV for Ca on S (4+), 3.26 eV for interstitial Ca (2+), 1.74 eV for Se on Ca (+, spin 1/2), 5.56 eV for Ca on Se (3+, spin 1/2), 5.58 eV for Ca on S (3+, spin 1/2), 2.23 eV for the Se vacancy (+, spin 1/2), 2.30 eV for the S vacancy (+, spin 1/2), 2.47 eV for S on Ca (+, spin 1/2), 7.24 eV for Ca on S (2+) and 7.26 eV for Ca on Se (2+). Around the Se vacancy (2+), its 6 nearest Ca (at first 2.92 Å away) move about 0.2 Å outwards.", "n-type limit: −1.25 eV, counted from the conduction-band bottom into the gap, and so inside the band. Only with the Fermi level there would the Ca vacancy (2−) cost nothing. This is with chemical potentials, counted from the elements at 0 K, of 0.00 eV for Ca, −4.65 eV for Se and −4.92 eV for S, in equilibrium with elemental Ca, solid CaS from the Materials Project and solid CaSe from the Materials Project.", "In that growth, with the Fermi level at the conduction-band bottom, the formation energies, in the order in which the acceptors would pin it, are 2.50 eV for the Ca vacancy (2−), 9.45 eV for S on Ca (4−), 9.48 eV for Se on Ca (4−), 8.99 eV for Se on Ca (3−, spin 1/2), 9.10 eV for S on Ca (3−, spin 1/2), 6.55 eV for interstitial S (2−), 7.46 eV for interstitial Se (2−), 8.45 eV for Se on Ca (2−), 8.46 eV for S on Ca (2−), 7.03 eV for interstitial S (−, spin 1/2), 7.53 eV for interstitial Se (−, spin 1/2), 10.07 eV for Se on Ca (−, spin 1/2) and 10.33 eV for S on Ca (−, spin 1/2). Where a defect costs more at a greater charge, by these energies it never takes that charge with the Fermi level in the gap. Around the Ca vacancy (2−), its 6 nearest S (at first 2.86 Å away) move about 0.1 Å outwards.", "HSE06 often falls short in a gap this wide. DD-RSH-CAM, a hybrid whose exact exchange follows the crystal's screening in r²SCAN, puts the band edges 4.0 eV apart, by our DFT code and without spin–orbit coupling. With its edges in place of HSE06's, the same defects would give a p-type limit of 0.04 eV and an n-type limit of −0.85 eV. In our tests on four oxides and nitrides, published n-type limits lay within about 0.2 eV of DD-RSH-CAM's, and three p-type ones between the two hybrids'.", "S on Ca (4+), S on Ca (3+), Se on Ca (4+) and Se on Ca (3+) are left out, since each doesn't hold that charge here, and takes electrons from the valence band or from distant atoms. The S vacancy (2−), the S vacancy (−), the Se vacancy (2−), the Se vacancy (−), Ca on S (2−), Ca on S (−), Ca on Se (2−) and Ca on Se (−) are left out, since each doesn't hold that charge here, and gives electrons to the conduction band or to distant atoms. Whether a defect holds a charge was tested only in PBEsol or r²SCAN, so a state that is left out might be held with the Fermi level between r²SCAN's band edge and HSE06's. Both limits lie beyond r²SCAN's own band edges, so such a state could pin the Fermi level sooner. Far inside a band, a charge state that wasn't calculated can form first. So may one that the defect doesn't hold at the band's edge. Such a limit can therefore be too hopeful, by up to about 1 eV."]}, "run_times": {"this_property": ["Our DFT code, r²SCAN single point (10 atoms, 48 k-points): 5 s on 4 vCPUs (AMD EPYC).", "Our DFT code, HSE06 single point with band energies (10 atoms, 54 k-points, bands at 2 k-points): 95 s on 16 vCPUs (AMD EPYC).", "Our DFT code, r²SCAN single point with band energies (10 atoms, 108 k-points, bands at 4 k-points): 15 s on 4 vCPUs (AMD EPYC).", "Our DFT code, r²SCAN DFPT Γ-point phonons, permittivity and Born charges with their ground state (10 atoms, 48 k-points, further k-points of its own for the field's response): 38 s on 16 vCPUs (AMD EPYC).", "pydefect, finite-size charge corrections, 129 runs: 2 to 4 s each on 4 vCPUs, summing to 4.9 min.", "Our DFT code, r²SCAN DFPT permittivity and Born charges with their ground state (10 atoms, 48 k-points, further k-points of its own for the field's response): 15 s on 16 vCPUs (AMD EPYC).", "Our DFT code, RPA@r²SCAN dielectric matrix at one q-point with its ground state (10 atoms, 3 k-points, 988 empty bands, 150 eV screening cutoff): 14 s on 16 vCPUs (AMD EPYC).", "Our DFT code, DD-RSH-CAM single point (10 atoms, 54 k-points): 56 s on 16 vCPUs (AMD EPYC).", "Our DFT code, DD-RSH-CAM's screened stand-in single point with band energies (10 atoms, 54 k-points, bands at 2 k-points): 81 s on 16 vCPUs (AMD EPYC).", "Its runs, timed or not, include those on the perfect crystal, and any on an element, but not those behind its hull of competing phases."]}}